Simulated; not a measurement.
{"formula": "ScMg5Au6", "space_group": "Immm", "property": "optical response and colour of a metal", "method": {"name": "r²SCAN", "program": "dft", "known_error": "In our tests on 21 metals, its reflectance near 633 nm missed the measured one by 4 percentage points in the median, but by 19 to 28 in copper, TiN and AuAl₂, and in an earlier test by 38 in VN."}, "notes": ["The spectrum is that of independent particles, without local fields or spin–orbit coupling. The free electrons' damping isn't calculated, but taken as 0.1 eV. The transitions between bands are smeared by 0.1 eV, and their lifetimes, which would smooth peaks and dips, are left out.", "A reflectance is a flat surface's at normal incidence, and the colour is that of its mirror reflection in daylight. They and ε are means over polarisations. The film is free-standing and has that mean ε, and the sunlight is AM1.5G. The sphere is far smaller than the wavelength, and a value for a range is a mean over photon energy.", "r²SCAN puts the filled d bands of Au too high, so any transitions from them begin too low, in a true metal by some tenths of an eV.", "The lowest plasmon is taken as the first energy at which ε₁ rises through zero with an ε₂ under 2, or under 5 if that zero is sharp. The strongest peak of energy loss can lie far higher. Over 8 eV ε₁ often grazes zero, so the plasmon can be many eV wide, and another zero could have counted. Its energy hasn't been tested against measurement."], "values": {"unscreened_plasma_energy_of_free_electrons_eV": 6.18, "least_unscreened_plasma_energy_over_polarisations_eV": 5.64, "polarisation_of_plasmon_and_onset": "along b", "lowest_plasmon_eV": 8.87, "interband_onset_eV": null, "reflectance_percent": {"450 nm": 74, "550 nm": 79, "633 nm": 80, "650 nm": 80}, "permittivity_at_633_nm": {"ε1": -21, "ε2": 14}, "interband_ε2": {"0.5 eV": 125, "0.75 eV": 78, "1 eV": 44, "1.25 eV": 31, "1.5 eV": 20, "2 eV": 13, "3 eV": 5.3, "5 eV": 3.5}, "plasmonic_quality_−ε1/ε2_at_633_nm": 1.5, "colour_CIELAB": {"L*": 91, "a*": -1, "b*": 4, "C*": 4}, "sunlight_absorbed_by_an_opaque_piece_percent": 19, "daylight_through_a_10_nm_film_percent": 28, "width_of_hyperbolic_range_eV": 0.0, "absorption_of_a_small_sphere_in_water_um2_per_um3": {"400 to 700 nm": 17, "700 to 1350 nm": 2.2}, "mean_interband_ε2_from_800_to_2500_nm": 53}, "structure": {"cell": {"a": 4.665, "b": 6.586, "c": 13.963}, "sites": [["Sc", "2a", 0, 0, 0], ["Mg", "2d", 0.5, 0, 0.5], ["Mg", "4i", 0, 0, 0.3336], ["Mg", "4j", 0.5, 0, 0.1668], ["Au", "4h", 0, 0.2508, 0.5], ["Au", "8l", 0, 0.2511, 0.1668]], "relaxed_in": "r²SCAN", "starting_structure": "a calculated one from the Alexandria database"}, "ground_state": {"method": "r²SCAN", "program": "dft", "energy_above_hull_meV_per_atom": 13, "magnetic_order": "none"}, "notes_on_the_results": {"notes": ["The free electrons' plasma energy is 6.18 eV (6.3 along a, 6.6 along b and 5.6 along c). The plasmon is given for light polarised along b, where the crystal conducts best. With the transitions between bands, the lowest plasmon lies at 8.87 eV, where that polarisation's ε₁ rises through zero and ε₂, with the free electrons' part, is 2.0.", "Up to 8 eV, the mean ε₂ of the transitions between bands has a local peak of 4.2 at 6.0 eV. For light polarised along b, the ε₂ of the transitions between bands is already over 1 at 0.3 eV, the lowest energy that is looked at, so no onset is given. A clear window, in which it stays under 1 just above the plasmon, is looked for only where the plasmon lies under 5 eV.", "At 633 nm, by axis, ε is −17 + 19i along a, −20 + 12i along b and −25 + 12i along c. Depending on the polarisation, it reflects 73% along a, 81% along b and 85% along c, a contrast of 12 points.", "Between 0.5 and 5 eV, a small sphere of it in water absorbs with its most prominent peak at 4.43 eV, where its cross-section for each volume is 140 μm² per μm³ and ε is −2.8 + 3.0i for the polarisation that absorbs most. The sphere's plasmon needs ε₁ near −3.5 and a small ε₂."]}, "run_times": {"this_property": ["r²SCAN single point with independent-particle optics (12 atoms, 320 k-points, 160-point k-mesh for the optics, 160 bands, k·p interpolation between the k-points): 2.2 min on 4 vCPUs (AMD EPYC)."]}}